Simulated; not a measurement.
{"material": "amorphous Hf₅₄Ta₂₈La₁₈ oxide", "family": "amorphous high-κ oxides", "design": {"base": "Hf", "second": "La", "second_percent": 18, "third": "Ta", "third_percent": 28, "fourth": null, "fourth_percent": 0, "nitrogen": 0}, "nominal_atomic_percent": {"Hf": 17.7, "La": 5.9, "O": 67.21, "Ta": 9.18}, "method": "One cell of this glass, which learned potentials quenched from the melt and DFT then relaxed. One cell's values scatter about the glass's. Springs kept the hot anions from pairing. So fast a quench leaves more disorder than a real glass has, and the composition may really crystallise or unmix. VASP then calculated the cells in r²SCAN+rVV10 at one k-point, without spin. A cell counts as relaxed if no force is over 0.15 eV/Å. A learned potential proposes how the ions follow a strain or a field, and directions in which it slides are pinned. That can leave one cell's modulus a fifth too high. The moduli are Voigt's averages, an upper bound. Neighbours are counted within 1.32 times the cation's usual distance to its three nearest anions, and their means are over the cations. The mean bond length averages each kind of bond's median. The formation energy is from the elements' crystals and molecules, whose runs had their own cutoff and k-meshes, with no correction. The electrons' responses are plain r²SCAN's. The spectrum is of independent electrons on a finer mesh, with the empty bands raised by HSE06's shift. Tauc's line is fitted where α is 30,000 to 200,000 per cm, and no gap is given where it ends well below the cells' lowest transitions. The index is at 633 nm, from ε∞ in a finite field, with that spectrum's dispersion.", "check_against_measurements": {"summary": "Against measurements on dense films and bulk glasses of oxides and oxynitrides, this method's mean error, and its root-mean-square error in a change, were: density 1% low and 5% (45 cases); Young's modulus 18% low and 21% (29 cases); index 1% high and 3% (34 cases); dielectric constant κ 3% low and 37% (76 cases); Tauc gap 13% low and 23% (31 cases, and 1 with no value). Over amorphous materials of all sorts, they were 1% high and 2% for 50 bond lengths, and 1% high and 13% for 53 coordination numbers. No formation energy or thermal conductivity was compared.", "properties": {"density": {"bar": "met", "least_change_taken_as_resolved": "12%"}, "Young's modulus": {"bar": "missed, with an error in a change of 21% (23% among films), against a bar of 11% and 64% for predicting no change", "least_change_taken_as_resolved": "26%"}, "refractive index": {"bar": "missed, with an error in a change of 4.1% among films, against a bar of 3.5% and 19% for predicting no change", "least_change_taken_as_resolved": "7%"}, "dielectric constant κ": {"bar": "missed, with an error in a change of 37% (45% among films), against a bar of 15% and 90% for predicting no change", "least_change_taken_as_resolved": "57%"}, "Tauc gap": {"bar": "missed, with an error in a change of 23%, against a bar of 9% and 39% for predicting no change", "least_change_taken_as_resolved": "26%"}, "mean bond length": {"bar": "missed, with an error in a change of 2.7% among films, against a bar of 2% and 22% for predicting no change", "least_change_taken_as_resolved": "4%"}, "mean coordination number": {"bar": "missed, with an error in a change of 13% (15% among films), against a bar of 10% and 69% for predicting no change", "least_change_taken_as_resolved": "17%"}}}, "atoms_in_the_cell": {"Hf": 18, "La": 6, "O": 65, "Ta": 8}, "density_g_per_cm3": 8.516, "youngs_modulus_gpa": 125.875, "mean_coordination": 6.469, "mean_bond_length_angstrom": 2.17, "formation_energy_ev_per_atom": -3.569, "bulk_modulus_gpa": 109.159, "shear_modulus_gpa": 48.124, "failures": [], "structure_from_the_learned_potential": {"cubic_cell_side_angstrom": 10.855, "positions_angstrom": {"Hf": [[1.923, 5.304, 3.157], [2.437, 7.83, 0.756], [4.954, 2.377, 7.602], [10.336, 5.506, 7.724], [1.78, 9.234, 3.614], [3.931, 4.889, 0.337], [6.398, 1.612, 10.645], [9.725, 10.831, 4.321], [5.404, 8.21, 4.441], [10.843, 5.61, 0.312], [5.069, 2.893, 2.574], [5.67, 7.765, 0.537], [7.577, 5.699, 2.664], [7.821, 9.516, 9.735], [6.77, 10.51, 2.43], [2.643, 4.135, 6.059], [4.792, 5.823, 7.825], [7.74, 7.885, 6.56]], "La": [[4.107, 9.733, 8.83], [7.412, 5.057, 9.85], [9.543, 2.624, 1.292], [7.088, 4.412, 5.747], [9.003, 1.948, 7.905], [1.349, 0.52, 6.741]], "O": [[8.989, 5.0, 0.831], [6.503, 10.454, 0.411], [7.649, 0.388, 4.309], [10.113, 1.886, 3.496], [4.716, 0.422, 6.754], [2.857, 2.386, 7.318], [1.032, 10.854, 4.449], [6.769, 6.302, 7.39], [4.678, 4.184, 6.218], [2.968, 4.81, 8.076], [5.101, 1.969, 4.407], [0.08, 9.964, 7.983], [8.657, 8.606, 8.132], [6.252, 4.329, 3.405], [3.762, 1.443, 1.697], [6.158, 8.462, 9.44], [1.534, 3.501, 4.437], [2.476, 5.893, 5.149], [8.829, 4.2, 3.308], [5.863, 3.95, 8.432], [2.773, 3.323, 10.35], [4.043, 8.937, 0.182], [6.52, 5.957, 1.078], [4.082, 6.728, 1.362], [2.641, 9.447, 6.884], [3.399, 8.562, 4.564], [9.315, 6.52, 6.122], [0.929, 8.075, 5.17], [0.491, 4.441, 1.981], [1.683, 8.565, 9.827], [1.869, 7.272, 2.717], [8.722, 4.393, 8.0], [4.98, 1.375, 9.295], [0.855, 7.189, 7.559], [8.047, 2.704, 10.329], [9.879, 0.707, 6.105], [9.09, 7.163, 2.805], [6.357, 9.242, 5.908], [9.023, 8.875, 5.174], [10.59, 9.025, 3.178], [0.149, 7.562, 0.885], [5.417, 3.431, 0.533], [9.387, 3.409, 5.79], [6.75, 2.034, 6.53], [2.016, 9.823, 1.672], [5.035, 6.017, 9.872], [5.267, 10.308, 3.85], [6.658, 1.645, 1.927], [0.004, 5.615, 4.267], [3.501, 7.411, 8.104], [0.704, 1.57, 0.923], [0.232, 4.384, 9.552], [6.959, 6.745, 4.513], [3.515, 4.296, 2.36], [8.806, 10.352, 2.155], [7.912, 8.154, 0.596], [4.584, 7.016, 6.005], [9.963, 6.645, 9.426], [6.117, 8.461, 2.47], [0.51, 1.918, 8.567], [7.576, 0.49, 9.087], [2.57, 0.364, 9.875], [0.819, 4.182, 7.036], [9.833, 9.464, 10.484], [2.059, 5.873, 0.175]], "Ta": [[10.351, 3.619, 4.289], [5.946, 0.569, 5.326], [2.307, 0.697, 0.783], [1.706, 3.348, 8.836], [9.535, 8.666, 1.422], [2.69, 7.659, 6.373], [0.089, 8.443, 8.925], [10.135, 7.415, 4.506]]}}, "structure_relaxed_by_dft": {"cubic_cell_side_angstrom": 10.841, "positions_angstrom": {"Hf": [[1.907, 5.316, 3.005], [2.411, 7.824, 0.803], [4.961, 2.394, 7.563], [10.329, 5.487, 7.704], [1.793, 9.267, 3.618], [3.983, 4.861, 0.394], [6.362, 1.583, 10.627], [9.705, 10.814, 4.318], [5.383, 8.188, 4.436], [10.773, 5.584, 0.329], [5.076, 2.855, 2.598], [5.646, 7.762, 0.517], [7.518, 5.728, 2.677], [7.814, 9.475, 9.72], [6.762, 10.47, 2.424], [2.69, 4.167, 5.956], [4.816, 5.836, 7.804], [7.749, 7.875, 6.535]], "La": [[4.109, 9.716, 8.792], [7.398, 5.036, 9.839], [9.485, 2.56, 1.307], [7.177, 4.399, 5.717], [8.985, 1.921, 7.897], [1.347, 0.539, 6.739]], "O": [[8.937, 4.961, 0.869], [6.487, 10.412, 0.406], [7.626, 0.358, 4.295], [10.037, 1.893, 3.501], [4.721, 0.406, 6.769], [2.873, 2.411, 7.246], [1.014, 0.039, 4.445], [6.807, 6.28, 7.378], [4.725, 4.194, 6.194], [3.004, 4.841, 7.989], [5.025, 1.929, 4.416], [0.11, 10.015, 8.075], [8.695, 8.59, 8.111], [6.224, 4.314, 3.388], [3.782, 1.42, 1.621], [6.151, 8.429, 9.393], [1.554, 3.521, 4.374], [2.507, 5.931, 5.073], [8.753, 4.298, 3.459], [5.844, 3.946, 8.442], [2.825, 3.392, 10.282], [4.017, 8.928, 0.182], [6.46, 5.935, 1.067], [4.071, 6.737, 1.382], [2.627, 9.44, 6.866], [3.402, 8.584, 4.575], [9.315, 6.501, 6.094], [0.931, 8.121, 5.179], [0.357, 4.347, 2.051], [1.631, 8.407, 9.85], [1.863, 7.335, 2.764], [8.74, 4.346, 8.007], [4.962, 1.381, 9.262], [0.818, 7.193, 7.53], [8.024, 2.664, 10.314], [9.846, 0.676, 6.111], [9.05, 7.175, 2.814], [6.35, 9.232, 5.901], [9.009, 8.866, 5.163], [10.584, 9.026, 3.17], [0.121, 7.504, 0.931], [5.429, 3.406, 0.548], [9.502, 3.414, 5.814], [6.755, 2.022, 6.496], [2.0, 9.816, 1.654], [4.993, 6.017, 9.864], [5.251, 10.282, 3.827], [6.664, 1.62, 1.933], [0.056, 5.647, 4.23], [3.486, 7.405, 8.09], [0.699, 1.568, 0.884], [0.342, 4.489, 9.513], [6.945, 6.74, 4.532], [3.55, 4.255, 2.397], [8.8, 10.361, 2.139], [7.877, 8.134, 0.594], [4.594, 7.025, 6.009], [9.895, 6.618, 9.429], [6.117, 8.418, 2.474], [0.503, 2.009, 8.503], [7.535, 0.455, 9.07], [2.535, 0.341, 9.804], [0.888, 4.25, 6.982], [9.818, 9.421, 10.486], [1.999, 5.732, 0.607]], "Ta": [[10.375, 3.647, 4.242], [5.93, 0.533, 5.321], [2.301, 0.687, 0.735], [1.759, 3.401, 8.752], [9.508, 8.646, 1.441], [2.675, 7.641, 6.35], [0.045, 8.419, 8.899], [10.153, 7.414, 4.489]]}}, "run_times": ["melt and quench on the learned potential PET-MAD-S 1.6 (with VASP's single points, to correct its pressure), 6 runs (97 to 104 atoms): 7,026 to 10,191 s each on 4 vCPUs (AMD EPYC, Intel Xeon).", "r²SCAN+rVV10 relaxation in VASP, 6 runs (97 to 104 atoms): 669 to 2,925 s each on 16 vCPUs (AMD EPYC, Intel Xeon).", "r²SCAN response to a field in VASP, 4 runs (97 to 104 atoms): 3,132 to 4,641 s each on 16 vCPUs (AMD EPYC).", "r²SCAN+rVV10 force constants in VASP, 4 runs (97 to 104 atoms): 1,076 to 1,495 s each on 16 vCPUs (AMD EPYC, Intel Xeon).", "r²SCAN+rVV10 elastic constants in VASP, 6 runs (97 to 104 atoms): 1,672 to 3,074 s each on 16 vCPUs (AMD EPYC).", "HSE06 levels in VASP, 4 runs (97 to 104 atoms): 439 to 630 s each on 16 vCPUs (AMD EPYC, Intel Xeon).", "r²SCAN optical spectrum in VASP, 4 runs (97 to 104 atoms): 1,072 to 1,415 s each on 16 vCPUs (AMD EPYC)."]}